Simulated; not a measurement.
{"fragment": "N(CH3)3", "formula": "C3H9N", "face": "Al₃Ta(110)", "about": "Part of a network of reactions for the thermal atomic layer deposition of Al3Ta on itself. The slab was cut from the crystal at rev-vdW-DF2's lattice (a = 3.846, c = 8.550 Å), and is 8.1 Å thick, with its lowest 57% of atoms held and Al outermost. In rev-vdW-DF2 it had the lowest surface energy of 23 endings of 9 low-index faces that aren't polar, each in its smallest cell, at chemical potentials midway between those of the film's equilibria with its two neighbouring solids. In rev-vdW-DF2's tests of this slab with Cl, CO and an adatom, a finer k-mesh than the energies' moved an energy of adsorption by up to 0.01 eV (0.7%), a wider cell (where the site was the same) by 0.01 eV (0.6%), and more held layers by 0.04 eV (2.3%), where the percentages are of those energies' mean size.", "method": "Plane-wave PAW DFT. rev-vdW-DF2 made the structures and vibrations, from starts that learned potentials proposed, and r²SCAN+rVV10, optB88-vdW and RPBE are single points on those structures. optB88-vdW is close kin to rev-vdW-DF2, so their agreement shows little, and RPBE has no dispersion, so it binds large fragments too weakly. A star marks what is adsorbed. Each fragment is alone in its cell on a clean face, where a film that grows is crowded and rough. Energies are electronic, with no zero-point energy unless they say so. The slab is Al66Ta18, with its lowest 48 atoms held, in a cell of 1.40 nm² by 25 Å, with a dipole correction. Its k-mesh is 2×2 shifted for structures and 3×3 for energies, which are extrapolated from a Gaussian smearing of 0.2 eV. Each energy had a search for lower electronic states. rev-vdW-DF2's also tested for a magnet, and the other methods have spin only where it found one. Free molecules and solids were relaxed in rev-vdW-DF2 too, in cells and meshes of their own, and each method has one cutoff for them and the slab. Atoms count as bonded within 1.22 times the sum of their covalent radii plus 0.1 Å, and hollows of different stacking aren't told apart. Wavenumbers are with the slab held still, so by the reduced mass the stretch of a bond to one of its atoms is too low, by up to about half where that atom is much the lighter.", "search": "The learned potential PET-MAD relaxed 112 starts, which were made by docking it at random sites. It then tried 64 changes to the lowest. Another learned potential relaxed 144 more starts. DFT relaxed 3 of the proposed structures.", "known_errors": ["Against 9 binding energies of H, O and small molecules on Ru, Rh and Ir, derived from measurements, the mean absolute error was 0.33 eV (29% of the mean size) in rev-vdW-DF2, 0.49 (43%) in r²SCAN+rVV10, 0.33 (29%) in optB88-vdW and 0.29 (25%) in RPBE. In rev-vdW-DF2, all of them were too strong. RPBE's error is mostly that of NH₃ and two alkanes, which it binds too weakly or not at all. In rev-vdW-DF2, 7 differences between them of over 0.2 eV (0.61 on average) were 25% off, and 100% had the right sign. So rev-vdW-DF2 missed our pass mark (0.2 eV and 25%, with differences under 50% off and 85% right in sign). Trends between faces are barely tested. No measured case had a halogen, a precursor or a large ligand, or was on Mo or a compound.", "A random 75 early fragments were searched again, about three times as hard and from another seed. In rev-vdW-DF2 that found a state over 0.1 eV lower (3% of a mean formation energy) in 6 of them, by at most 0.8 eV. The larger ones among them had had about 50 to 65 starts on PET-MAD, where later ones have 112."], "adsorption_energy_eV": {"reaction": "N(CH3)3(g) → N(CH3)3*", "rev-vdW-DF2": -1.08, "r²SCAN+rVV10": -1.17, "optB88-vdW": -1.14, "RPBE": -0.29, "range": "0.88 eV, 96% of their mean size (0.09 eV without RPBE)", "signs": "agree"}, "formation_energy_eV": {"reaction": "3 CH4(g) + NH3(g) → N(CH3)3* + 3 H2(g)", "rev-vdW-DF2": 1.54, "r²SCAN+rVV10": 1.79, "optB88-vdW": 1.48, "RPBE": 2.88, "range": "1.40 eV, 73% of their mean size (0.31 eV without RPBE)", "signs": "agree"}, "desorption": {"about": "Whole, by detailed balance with an ideal gas, assuming that every collision sticks with no barrier, on 15 sites a nm². It may react sooner. The adsorbate's atoms vibrate harmonically on a rigid slab, with imaginary modes and those under 50 cm⁻¹ raised to that, which understates the entropy of what is loosely bound.", "°C": [200, 300, 400], "rev-vdW-DF2_zero_point_change_on_adsorbing_eV": 0.07, "free_energy_of_adsorption_at_10_Pa_eV": {"rev-vdW-DF2": [0.2, 0.45, 0.69], "r²SCAN+rVV10": [0.11, 0.36, 0.61], "optB88-vdW": [0.15, 0.39, 0.64]}, "log10_rate_constant_per_s": {"rev-vdW-DF2": [6.2, 7.9, 9.1], "r²SCAN+rVV10": [5.2, 7.2, 8.5], "optB88-vdW": [5.6, 7.4, 8.7], "range": [1.0, 0.7, 0.6]}, "unbound_at_this_structure_or_too_weakly_bound_for_a_rate_in": ["RPBE"]}, "in_rev-vdW-DF2": {"bonded": "N to 1 Al", "bonds_to_the_slab_Å": {"N5–Al(s)": [2.19]}, "own_bonds_Å": {"C1–N5": 1.48, "N5–C6": 1.48, "N5–C10": 1.48}, "bader_charge_e": -0.11, "bader_charges_e": {"C1": 0.28, "N5": -1.11, "C6": 0.28, "C10": 0.29}, "work_function_eV": {"clean": 4.01, "with_it": 3.23}, "largest_move_of_a_slab_atom_Å": 0.17, "wavenumbers_cm-1": "37 62 77 150 193 218 263 296 320 413 417 471 798 982 984 1028 1074 1076 1198 1225 1226 1381 1387 1417 1420 1422 1426 1444 1448 1452 2903 2905 2911 2977 2984 2993 3014 3021 3022", "structure_Å": "C1 0.00 0.00 2.87; H2 0.02 0.05 3.97; H3 -0.85 -0.63 2.56; H4 -0.13 1.01 2.46; N5 1.26 -0.58 2.36; C6 1.39 -1.98 2.84; H7 1.39 -2.00 3.95; H8 0.56 -2.58 2.45; H9 2.33 -2.41 2.47; C10 2.39 0.23 2.88; H11 2.33 1.24 2.46; H12 3.34 -0.22 2.57; H13 2.34 0.26 3.98; Al(s) 1.26 -0.64 0.17"}, "run_times": ["a search for a fragment's poses with the learned potential PET-MAD (97 atoms): 427 s on 16 vCPUs (AMD EPYC).", "relaxations with a learned potential, and not DFT (97 atoms): 22 s on one shared H100.", "rev-vdW-DF2 relaxation of a slab, 4 runs (84 to 97 atoms): 35 to 506 s each on 16 vCPUs (AMD EPYC, Intel Xeon).", "rev-vdW-DF2 single point on a slab, with a search for lower electronic states, 3 runs (84 to 97 atoms): 18 to 1,073 s each on 16 vCPUs (AMD EPYC, Intel Xeon).", "r²SCAN+rVV10 single point on a slab, with a search for lower electronic states, 2 runs (84 to 97 atoms): 126 to 385 s each on 16 vCPUs (AMD EPYC, Intel Xeon).", "optB88-vdW single point on a slab, with a search for lower electronic states, 2 runs (84 to 97 atoms): 29 to 182 s each on 16 vCPUs (AMD EPYC, Intel Xeon).", "RPBE single point on a slab, with a search for lower electronic states, 2 runs (84 to 97 atoms): 28 to 110 s each on 16 vCPUs (AMD EPYC, Intel Xeon).", "rev-vdW-DF2 force constants of an adsorbate by finite differences in the DFT code, 3 runs (97 atoms): 356 to 972 s each on 16 vCPUs (AMD EPYC, Intel Xeon)."]}